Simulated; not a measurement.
{"material": "amorphous SiO₂/largely crystalline HfO₂ with an oxide layer of In", "family": "dipole layers between amorphous silica and largely crystalline hafnia", "design": {"dopant": "In", "codopant": null, "share": 50}, "added_cations_1e14_per_cm2": {"In": 7.26}, "method": "Learned potentials made this structure. NEP89 quenched the two films, and PET-MAD relaxed them, and then, with every mass set to 25 u, melted the middle of the stack at 5000 K, held it at 3200 K for 4.5 ps, cooled it to 1400 K in 9 ps and then to 100 K, and relaxed it. r²SCAN at 500 eV (PAW, Γ point, dipole correction) then relaxed it for up to 12 steps, towards 0.12 eV/Å. Atoms tagged 0 stayed where the potentials put them, and those tagged 2 moved as one body. The undoped stacks' and crystalline oxides' values were calculated beforehand in the DFT code, with the same PAW files. A threshold shift is the vacuum step of a blank, which is the same stack with a layer of HfO₂, less this stack's.", "check_against_measurements": "This method missed its check: for six elements, differences between mean shifts were 0.32 V off, where 0.25 was allowed and predicting no change gives 0.44. That supports a large change's direction, and not its size. The other quantities are unchecked. No measured shift was compared for In.", "limits": "There is no silicon channel, gate metal or fixed charge, and the layer was put at the interface by hand. The potentials have no explicit long-range electrostatics. PET-MAD's energies favour large dipoles more than r²SCAN's do, so it probably exaggerates differences between layers. The slab's free faces can set its gap. The melt's height is fixed by an assumed volume for each oxide, which the added thickness mostly repeats.", "note": "This is one small glass. Its step scatters from glass to glass by 0.6 to 1.2 V, depending on the layer, so only the mean of many is a prediction. A state's shares are as the DFT code divides it among the atoms, and another division would give other shares.", "zero_of_the_shifts": "The blank only adds HfO₂ to HfO₂, which should shift nothing, yet its vacuum step lies 0.26 ± 0.05 V from that of the stack with no layer, for an unknown cause. So the zero of these shifts is unsure by about that much, and those from the blank were mostly more negative than the measured ones. This layer's mean shift is negative from the blank and positive from the stack with no layer, so the calculation doesn't show which way it moves a threshold.", "threshold_shift_of_all_cells_V": {"mean": -0.026, "standard_error": 0.066, "cells": 124, "mean_from_the_stack_with_no_layer": 0.25}, "r2SCAN": {"vacuum_step_hafnia_less_silica_eV": -1.597, "slab_gap_eV": 2.48, "highest_filled_state_shares": {"O": 0.96, "Si": 0.0, "Hf": 0.01, "In": 0.03}, "lowest_empty_state_shares": {"O": 0.56, "Si": 0.05, "Hf": 0.02, "In": 0.37}, "threshold_shift_V": -0.789, "largest_force_left_eV_per_angstrom": 0.452, "dopants": {"In": {"effective_coordination_number": 4.69, "oxygen_bond_angstrom": 2.126, "share_of_its_oxygens_on_Si": 0.63, "share_of_its_oxygens_on_Hf": 0.47}}, "Si_O_Si_bridges": 38, "oxygens_on_one_Si": 20, "O_O_bonds": 0}, "structure_from_the_learned_potentials": {"cell_angstrom": [10.5, 10.5, 29.0], "elements": "O Si Si Si O O O Si O O O Si Si O Si O Si Si Si O Si O O Si O O O Si Si O O O O O Si O O Si O O Si O O O O Si O O Si O O O O Si O Si O O O Si Si O O Si O O O O O O O O Hf O O Hf O O O O Hf O O Hf Hf O Hf O O O Hf O Hf O O O O O Hf O Hf O O O Hf O O Hf O O Hf Hf O O Hf O O O O Hf Hf O O O O Hf O Hf O O Hf O O O Hf O O O Hf O Hf O O Hf O In In O In O O In O O In In In O O O O O In O", "tags": "11100011111001000110111001011001110001011000001100101011000001110010000121212211121221122211111221212111221211112122221122111122221211222222112111111111111111111111", "positions_angstrom": [[5.808, 1.917, 15.871], [4.606, 2.328, 14.769], [6.365, 7.393, 9.141], [1.159, 3.825, 5.931], [6.919, 7.622, 5.947], [6.469, 1.469, 6.168], [10.129, 3.976, 9.815], [9.421, 2.639, 10.53], [8.468, 7.135, 15.191], [7.67, 10.28, 11.042], [7.262, 6.6, 12.963], [8.874, 3.632, 6.256], [10.361, 4.846, 8.432], [3.231, 6.963, 14.536], [3.841, 4.795, 5.735], [1.033, 4.197, 7.518], [7.846, 0.888, 6.845], [7.221, 0.88, 9.928], [4.684, 9.934, 9.834], [4.77, 3.497, 5.336], [6.24, 5.964, 11.896], [10.068, 1.231, 10.037], [8.106, 3.585, 14.975], [8.081, 8.376, 6.83], [1.217, 0.791, 8.168], [10.103, 3.718, 16.92], [1.856, 8.238, 7.348], [8.045, 8.053, 16.455], [0.508, 0.008, 9.414], [8.982, 2.022, 6.55], [10.392, 9.069, 8.8], [9.481, 3.12, 12.1], [5.509, 8.574, 9.811], [4.755, 6.494, 12.388], [2.26, 1.358, 7.065], [3.602, 4.779, 7.334], [3.718, 9.927, 8.558], [7.448, 9.901, 12.627], [2.317, 4.683, 5.142], [7.797, 2.35, 10.393], [2.456, 10.407, 11.849], [7.567, 8.204, 8.39], [1.594, 2.268, 5.916], [10.159, 4.002, 5.305], [4.715, 6.122, 5.413], [6.066, 3.047, 6.219], [6.335, 4.364, 11.989], [5.595, 0.797, 9.862], [0.318, 7.854, 7.824], [0.245, 6.421, 8.598], [1.364, 10.003, 10.686], [8.157, 9.908, 6.289], [2.461, 9.527, 13.202], [4.162, 3.597, 8.276], [7.735, 0.846, 13.44], [8.628, 7.225, 13.539], [7.372, 3.883, 5.694], [3.384, 2.216, 7.877], [7.768, 0.681, 8.431], [3.17, 9.232, 7.182], [5.41, 7.195, 6.423], [4.181, 3.856, 9.827], [6.693, 6.412, 10.37], [8.649, 3.114, 16.414], [5.585, 6.609, 7.938], [2.811, 0.039, 6.288], [2.442, 1.508, 11.971], [9.612, 7.793, 6.703], [8.996, 4.578, 7.579], [4.389, 8.449, 6.491], [5.712, 3.369, 7.791], [8.588, 8.834, 13.121], [4.186, 0.104, 23.429], [4.203, 0.247, 17.718], [5.659, 0.105, 22.044], [3.199, 0.126, 19.718], [2.894, 8.862, 23.801], [8.179, 7.103, 21.85], [1.462, 8.937, 16.428], [6.905, 8.81, 20.262], [0.635, 1.913, 18.389], [8.182, 3.604, 21.851], [10.105, 3.341, 19.439], [4.187, 3.604, 23.432], [6.771, 5.357, 22.336], [4.167, 5.42, 19.74], [0.576, 5.167, 18.406], [5.654, 7.106, 22.042], [0.088, 1.854, 23.852], [0.087, 8.856, 23.854], [2.715, 0.059, 16.289], [1.39, 1.659, 16.458], [8.21, 3.777, 19.676], [7.105, 7.489, 17.741], [1.642, 5.303, 20.18], [2.933, 0.105, 21.843], [5.334, 8.853, 23.857], [1.803, 8.974, 20.206], [9.439, 3.604, 23.432], [4.308, 8.907, 19.532], [1.52, 5.359, 22.33], [1.83, 1.82, 20.164], [9.369, 8.575, 19.728], [9.213, 5.716, 18.914], [1.524, 1.856, 22.329], [0.403, 7.108, 22.039], [3.505, 1.177, 14.87], [6.774, 1.854, 22.337], [7.316, 1.894, 20.074], [9.854, 0.434, 18.914], [5.286, 8.921, 17.567], [7.939, 7.117, 19.663], [5.659, 3.606, 22.045], [7.033, 5.346, 20.236], [1.523, 8.857, 22.327], [0.408, 0.106, 22.038], [0.085, 5.356, 23.854], [5.332, 5.356, 23.858], [9.886, 6.443, 12.943], [3.221, 3.732, 19.821], [9.436, 7.105, 23.432], [8.185, 0.098, 21.851], [1.368, 7.193, 18.459], [1.382, 4.505, 14.177], [1.785, 0.086, 18.276], [8.1, 10.398, 19.724], [2.931, 3.607, 21.848], [9.441, 0.102, 23.431], [8.145, 5.357, 23.805], [8.148, 1.857, 23.806], [0.357, 9.03, 18.407], [2.891, 5.361, 23.801], [6.878, 9.112, 15.933], [6.775, 10.463, 18.182], [6.772, 8.855, 22.335], [2.927, 7.114, 21.846], [0.406, 3.607, 22.039], [2.895, 1.858, 23.8], [4.184, 7.107, 23.43], [5.335, 1.854, 23.858], [3.11, 7.154, 19.678], [2.026, 3.568, 18.19], [8.145, 8.854, 23.808], [2.57, 7.288, 16.367], [3.885, 3.772, 15.119], [3.786, 2.944, 11.544], [7.408, 0.521, 15.473], [5.216, 2.431, 13.253], [1.756, 3.584, 15.873], [4.014, 7.226, 17.75], [5.992, 9.419, 13.052], [4.247, 8.455, 13.417], [1.583, 5.569, 16.639], [9.36, 8.713, 17.076], [0.356, 4.698, 12.474], [7.415, 3.017, 13.092], [5.904, 1.862, 18.088], [7.554, 3.36, 17.733], [4.412, 2.106, 19.504], [3.883, 9.9, 11.208], [2.388, 4.566, 11.779], [8.862, 1.5, 16.453], [3.303, 5.222, 13.518], [4.111, 8.99, 15.888]]}, "structure_after_r2SCAN": {"cell_angstrom": [10.5, 10.5, 29.0], "elements": "O Si Si Si O O O Si O O O Si Si O Si O Si Si Si O Si O O Si O O O Si Si O O O O O Si O O Si O O Si O O O O Si O O Si O O O O Si O Si O O O Si Si O O Si O O O O O O O O Hf O O Hf O O O O Hf O O Hf Hf O Hf O O O Hf O Hf O O O O O Hf O Hf O O O Hf O O Hf O O Hf Hf O O Hf O O O O Hf Hf O O O O Hf O Hf O O Hf O O O Hf O O O Hf O Hf O O Hf O In In O In O O In O O In In In O O O O O In O", "tags": "11100011111001000110111001011001110001011000001100101011000001110010000121212211121221122211111221212111221211112122221122111122221211222222112111111111111111111111", "positions_angstrom": [[5.88, 2.108, 15.588], [4.729, 2.568, 14.496], [6.367, 7.402, 9.129], [1.159, 3.825, 5.931], [6.919, 7.622, 5.947], [6.469, 1.469, 6.168], [10.114, 3.999, 9.817], [9.406, 2.642, 10.491], [8.504, 7.2, 15.076], [7.793, 10.358, 11.006], [7.162, 6.687, 12.957], [8.874, 3.632, 6.256], [10.361, 4.846, 8.432], [3.024, 7.237, 14.096], [3.841, 4.795, 5.735], [1.033, 4.197, 7.518], [7.846, 0.888, 6.845], [7.202, 0.888, 9.916], [4.637, 9.895, 9.877], [4.77, 3.497, 5.336], [6.223, 6.05, 11.816], [10.027, 1.262, 9.948], [8.006, 3.807, 14.624], [8.081, 8.376, 6.83], [1.217, 0.791, 8.168], [9.963, 4.202, 16.475], [1.856, 8.238, 7.348], [7.858, 8.266, 16.1], [0.472, 0.016, 9.396], [8.982, 2.022, 6.55], [10.392, 9.069, 8.8], [9.48, 3.106, 12.052], [5.481, 8.549, 9.831], [4.739, 6.679, 12.136], [2.26, 1.358, 7.065], [3.602, 4.779, 7.334], [3.718, 9.927, 8.558], [7.491, 9.984, 12.581], [2.317, 4.683, 5.142], [7.757, 2.391, 10.372], [2.34, 10.562, 11.821], [7.567, 8.204, 8.39], [1.594, 2.268, 5.916], [10.159, 4.002, 5.305], [4.715, 6.122, 5.413], [6.066, 3.047, 6.219], [6.213, 4.455, 11.951], [5.575, 0.745, 9.934], [0.318, 7.854, 7.824], [0.245, 6.421, 8.598], [1.229, 10.029, 10.745], [8.157, 9.908, 6.289], [2.392, 9.992, 13.344], [4.162, 3.597, 8.276], [7.777, 0.879, 13.456], [8.595, 7.26, 13.409], [7.372, 3.883, 5.694], [3.384, 2.216, 7.877], [7.768, 0.681, 8.431], [3.17, 9.232, 7.182], [5.41, 7.195, 6.423], [4.265, 3.945, 9.795], [6.81, 6.438, 10.33], [8.529, 3.524, 16.088], [5.585, 6.609, 7.938], [2.811, 0.039, 6.288], [2.39, 1.645, 11.659], [9.612, 7.793, 6.703], [8.996, 4.578, 7.579], [4.389, 8.449, 6.491], [5.712, 3.369, 7.791], [8.584, 8.871, 13.054], [4.016, 0.363, 22.979], [4.005, 0.472, 17.266], [5.488, 0.364, 21.594], [2.968, 0.429, 19.233], [2.723, 9.12, 23.351], [8.008, 7.362, 21.399], [1.21, 9.121, 16.02], [6.737, 9.09, 19.802], [0.298, 2.146, 17.724], [8.012, 3.863, 21.4], [9.951, 3.566, 18.937], [4.016, 3.863, 22.981], [6.6, 5.616, 21.885], [3.953, 5.644, 19.25], [0.422, 5.381, 17.952], [5.483, 7.364, 21.591], [-0.083, 2.113, 23.402], [-0.084, 9.114, 23.404], [2.461, 0.282, 15.72], [1.133, 1.899, 15.829], [8.082, 4.071, 19.26], [6.972, 7.704, 17.387], [1.464, 5.503, 19.733], [2.763, 0.364, 21.393], [5.164, 9.112, 23.407], [1.574, 9.269, 19.713], [9.268, 3.863, 22.982], [4.099, 9.167, 19.116], [1.35, 5.618, 21.88], [1.674, 2.066, 19.762], [9.186, 8.807, 19.214], [9.086, 5.964, 18.584], [1.353, 2.115, 21.878], [0.232, 7.367, 21.589], [3.445, 1.639, 14.687], [6.603, 2.113, 21.887], [7.146, 2.147, 19.599], [9.75, 0.649, 18.587], [5.076, 9.197, 17.151], [7.77, 7.352, 19.259], [5.488, 3.864, 21.594], [6.842, 5.598, 19.802], [1.352, 9.116, 21.877], [0.237, 0.365, 21.588], [-0.085, 5.615, 23.404], [5.161, 5.615, 23.407], [9.795, 6.464, 12.725], [3.012, 3.932, 19.381], [9.266, 7.364, 22.981], [8.014, 0.357, 21.401], [1.179, 7.432, 18.017], [1.411, 4.765, 13.935], [1.58, 0.406, 17.723], [7.965, 10.634, 19.288], [2.761, 3.866, 21.397], [9.271, 0.361, 22.98], [7.974, 5.616, 23.355], [7.977, 2.116, 23.356], [0.224, 9.298, 17.972], [2.721, 5.62, 23.35], [6.65, 9.212, 15.496], [6.701, 10.757, 17.642], [6.602, 9.114, 21.884], [2.756, 7.373, 21.395], [0.236, 3.866, 21.589], [2.724, 2.117, 23.35], [4.013, 7.366, 22.98], [5.165, 2.113, 23.407], [2.95, 7.377, 19.219], [1.85, 3.66, 17.723], [7.974, 9.113, 23.357], [2.388, 7.51, 15.944], [4.094, 4.09, 14.694], [3.822, 3.015, 11.461], [7.625, 0.594, 15.557], [5.267, 2.344, 12.967], [2.012, 3.767, 15.527], [3.853, 7.51, 17.308], [5.978, 9.536, 12.732], [4.24, 8.714, 13.247], [1.68, 5.73, 16.346], [9.018, 9.279, 16.588], [0.333, 4.749, 12.269], [7.381, 3.005, 12.85], [5.756, 2.151, 17.723], [7.392, 3.757, 17.337], [4.234, 2.32, 19.101], [3.724, 9.83, 11.214], [2.321, 4.595, 11.509], [8.93, 1.94, 16.371], [3.28, 5.478, 13.121], [3.931, 9.239, 15.455]]}, "run_times": ["melt and quench of 2 cells with the learned potential PET-MAD, 64 runs (164 atoms): 2,241 to 4,167 s each on 4 vCPUs (AMD EPYC, Intel Xeon).", "r²SCAN relaxation, 127 runs (164 atoms): 98 to 1,196 s each on 16 vCPUs (AMD EPYC, Intel Xeon).", "HSE06 single point, 4 runs (164 atoms): 420 to 508 s each on 16 vCPUs (AMD EPYC)."]}